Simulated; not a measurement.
{"formula": "Ge3O4", "space_group": "P4_2/mbc", "property": "point defect", "of": {"defect": "C on O's site", "site": ["O", "8h", 0.1023, 0.6203, 0]}, "method": {"name": "r²SCAN supercell at one k-point, searched from several starting structures in PBEsol, corrected for its size, and set against HSE06's band edges", "program": "VASP 6.6.1, with our DFT code for the band edges and the permittivity, and pydefect 0.10.1 for the correction", "known_error": "Twenty-four acceptors' levels were 0.26 eV from measured ones on average, and mostly too deep, and localised holes were up to 0.8 eV too deep; formation energies were 0.5 eV off for Schottky and Frenkel pairs, nearly all in halides, and a like calculation of neutral oxygen vacancies was 0.8 eV off."}, "notes": ["The remaining notes are on the crystal's structure and ground state.", "The gap in r²SCAN is typically 20 to 30% too narrow, by our tests."], "caution": "Some of these results are doubtful; see the notes after them.", "structure": {"cell": {"a": 8.042, "c": 5.641}, "sites": [["Ge", "4d", 0, 0.5, 0.25], ["Ge", "8h", 0.148, 0.1674, 0], ["O", "8g", 0.3317, 0.8317, 0.25], ["O", "8h", 0.1023, 0.6203, 0]], "relaxed_in": "r²SCAN", "starting_structure": "a guess, made by putting other elements into another crystal's structure, and relaxing or resizing it with learned potentials"}, "values": {"host_band_gap_eV": 3.18, "stable_charges": [0, -1, -2], "further_charges_may_be_stable": true, "transition_levels": [{"charges": "0/-1", "above_valence_band_eV": null, "below_conduction_band_eV": null}, {"charges": "-1/-2", "above_valence_band_eV": 1.58, "below_conduction_band_eV": 1.59, "kind": "hole localised at the defect"}], "formation_energy_with_fermi_level_at_valence_band_top_eV": {"0": 3.42, "-1": 4.11, "-2": 5.7}, "formation_energy_with_fermi_level_in_mid_gap_eV": 2.52, "growth_for_these_energies": {"favours_the_defect": "most", "chemical_potentials_from_elements_at_0_K_eV": {"C": 0.0, "O": -2.73}, "in_equilibrium_with": ["the phases into which the crystal would decompose, in its place", "elemental C", "elemental Ge", "solid GeO₂ from the Materials Project"]}, "unpaired_electrons": {"0": 0, "-1": 1, "-2": 0}}, "ground_state": {"method": "r²SCAN", "program": "our DFT code", "energy_above_hull_meV_per_atom": 100, "magnetic_order": "none"}, "notes_on_the_results": {"notes": ["Charges from +2 to −2 were calculated, in a supercell of 56 atoms whose images lie 9.8 Å apart. There, at one mean-value k-point, away from Γ, VASP relaxed 15 defect structures with PBEsol, and then, with r²SCAN, the best at each charge that the defect held. A relaxation stops, often at its first step in the second functional, once it is predicted to gain under 4 meV more in the first or 8 meV in the second, and that gain is counted. One that runs out of steps may have up to 50 meV left. The size correction (after Kumagai and Oba) uses a static permittivity of 12.1 to 15.7 by axis. Of two sites it is on the one that is lowest at a charge of −2, by 1.15 eV in PBEsol. Its other charges were started only there, and on another site its levels may differ.", "Aligned by the mean electrostatic potential, HSE06's valence-band top lies 0.34 eV below r²SCAN's, and its conduction-band bottom 0.37 eV above r²SCAN's, whose gap is 2.47 eV with the supercell's settings. Unless it is said below, a deep level stays put while those edges move, so its depth changes by that edge's shift.", "The level (0/−1) isn't settled, since if the localised hole comes out too deep, it comes out too near the valence band. The crossing (0/−2) doesn't depend on that, and lies 1.14 eV above the valence-band top. At the level (−1/−2) the hole is localised on a single Ge (one with 1 C and 2 O neighbours). Its energy is taken from the orbital that it empties, in the distorted cell with that orbital filled, since r²SCAN would spread it out, and moves with the valence-band top from r²SCAN to HSE06. In our tests holes that spread this far over their neighbours came out 0.2 to 0.3 eV too deep in a cell of the usual size.", "At a charge of −2, it has 4 Ge at 1.93 to 2.06 Å, where O had 3 Ge at 1.90 to 2.04 Å. At a charge of 0, it has 4 Ge at 1.99 to 2.05 Å, where O had 3 Ge at 1.90 to 2.04 Å, and lies 0.4 Å off the site. At a charge of −1 the defect has the localised hole. 39% of its orbital is on one Ge, with 15% on one C and 7% on another Ge nearby. The first Ge's bond to C, of 1.98 Å, shortens by 0.08 Å, and its 2 bonds to O, of 1.99 Å, shorten by 0.11 Å. The Ge moves 0.22 Å relative to those neighbours.", "These energies put the crystal 100 meV per atom above its competing phases of other formulas, so it is taken as level with them, which narrows the chemical potentials' range or fixes them.", "The following capture's numbers are only for information, and aren't settled, since the carrier is loosely trapped, and in GaN such a one's emission came out 0.8 eV too low. At a charge of −1 the defect can capture an electron from the conduction-band bottom, which frees 1.59 eV. The atoms then move, by 2.2 amu^½ Å in mass-weighted distance, and give 0.72 eV to phonons, so the emission peaks at 0.87 eV. Of that relaxation, 0.26 eV is the correction for the cell's size, mostly for the ions' polarisation beyond it. The motion and its forces are only those within the cell. By the forces that set off that motion, the phonons' mean energy is 61 meV, and so the Huang–Rhys factor is 12. That makes the band 0.49 eV wide at half its height in the cold, and 0.54 eV at 300 K. The two states' parabolas cross 0.26 eV up, which is the classical barrier to capture without light. Any error in HSE06's gap passes into these energies.", "At a charge of +1, r²SCAN's own state would be stable. It is left out, since this method can't put a further hole's energy on the same footing as the trapped first one's, so the defect may well turn positive.", "These further numbers aren't settled. A state at a charge of +1 isn't counted, since this method can't put a further, loosely held hole on the same footing as the trapped first one. If it is counted, then by r²SCAN's own states, at +1, 0, −1 and −2, without the trapped one, (+1/0) lies 0.42 eV above the valence-band top.", "By this method a hole also traps itself in the perfect crystal, by perhaps 0.22 eV, so no more than the rest of its depth binds it to the defect.", "These numbers aren't settled, and are only for information. Counted from the valence-band top, the runs put the level (0/−1) at 0.70 eV.", "O₂ is taken as no richer than at 1000 K and 1 bar, and all else is at 0 K. With the Fermi level less than 0.33 eV below the conduction-band bottom its energy is below zero, so it would form until it had pushed the Fermi level back. No growth is in equilibrium with so unstable a crystal. Its own atoms' chemical potentials are on average 0.10 eV higher than those that are used, and one element's may be many times that, which would shift the formation energies, but not the levels.", "Only the nearest neighbours are listed, so longer bonds may be left out. HSE06 often makes so wide a gap too narrow, by a few tenths of an eV or, in the widest, by over 2 eV, so levels may lie further from one edge or both than is given, and one just inside the true gap may be missed. The edges' error also passes into the formation energies of charged states, and of those with a shallow or localised carrier.", "The remaining notes are on the crystal's structure and ground state.", "The crystal's relaxation began in space group Pbam with 28 atoms in the primitive cell, and ended within 0.03 Å of the higher symmetry of space group P4_2/mbc.", "Learned potentials relaxed some other structures of this formula and put them higher, and DFT didn't calculate them, so one may still be lower."]}, "run_times": {"this_property": ["Our DFT code, r²SCAN single point (28 atoms, 24 k-points): 12 s on 4 vCPUs (Intel Xeon).", "Our DFT code, HSE06 single point with band energies (28 atoms, 36 k-points, bands at 1 k-point): 1.7 min on 16 vCPUs (Intel Xeon).", "Our DFT code, r²SCAN single point with band energies (28 atoms, 54 k-points, bands at 4 k-points): 13 s on 4 vCPUs (Intel Xeon).", "Our DFT code, r²SCAN DFPT Γ-point phonons, permittivity and Born charges with their ground state (28 atoms, 48 k-points, further k-points of its own for the field's response): 97 s on 16 vCPUs (AMD EPYC).", "pydefect, finite-size charge corrections, 29 runs: 2 to 5 s each on 4 vCPUs (AMD EPYC), summing to 81 s.", "Its runs, timed or not, include those on the perfect crystal, and any on an element, but not those behind its hull of competing phases."]}}